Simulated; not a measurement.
{"formula": "AlSiCN", "space_group": "P3m1", "property": "Seebeck coefficient against doping and temperature", "of": {"carriers": "holes"}, "method": {"name": "Boltzmann equation at a constant relaxation time, on r²SCAN's bands with spin–orbit coupling", "program": "The DFT code and BoltzTraP2 26.3.1", "known_error": "In our only tests with gaps over 1 eV in r²SCAN, on three oxides and TiCoSb, whose gaps reach 2.2 eV, it fell short of all 14 measured coefficients, typically by a third."}, "notes": ["BoltzTraP2 interpolated the bands from 384 k-points that symmetry leaves distinct, and misses further points near the edges by about 1 meV.", "Each mass is that of one parabolic band with as many holes and the same conductivity or Seebeck coefficient.", "The values without an axis are for grains of all orientations side by side.", "While one sign of carrier conducts, the coefficient depends on how the relaxation time changes with energy, and not on its length. The second set of values has scattering in proportion to the density of states, which in doped crystals missed measurements by more, nearly always falling short, and sometimes had the wrong sign.", "Doping only moves the Fermi level in the static crystal's bands, which is crude at 10²¹ per cm³. Phonon drag and polarons are left out, and whether the crystal can be so doped or so heated isn't calculated.", "The remaining notes are on the crystal's structure and ground state.", "The gap in r²SCAN is typically 20 to 30% too narrow, by our tests."], "caution": "Some of these results are doubtful; see the notes after them.", "values": {"net_doping_per_cm3": [1e+18, 1e+19, 1e+20, 1e+21], "seebeck_coefficient_microvolt_per_K": {"300 K": [603, 405, 215, 72], "600 K": [694, 496, 300, 121], "900 K": [742, 544, 346, 158]}, "seebeck_coefficient_with_scattering_by_density_of_states_microvolt_per_K": {"300 K": [539, 344, 165, 53], "600 K": [643, 445, 253, 97], "900 K": [698, 500, 304, 127]}, "seebeck_coefficient_by_axis_microvolt_per_K": {"a": {"300 K": [604, 407, 217, 73], "600 K": [696, 498, 302, 122], "900 K": [742, 544, 347, 156]}, "c": {"300 K": [582, 385, 194, 42], "600 K": [662, 464, 268, 100], "900 K": [734, 537, 342, 186]}}, "conductivity_over_relaxation_time_1e18_per_ohm_m_s": {"300 K": [0.026, 0.26, 2.6, 26], "600 K": [0.026, 0.26, 2.6, 26], "900 K": [0.026, 0.26, 2.6, 25]}, "conductivity_over_relaxation_time_by_axis_1e18_per_ohm_m_s": {"a": {"300 K": [0.036, 0.36, 3.6, 38], "600 K": [0.037, 0.37, 3.7, 37], "900 K": [0.037, 0.37, 3.7, 36]}, "c": {"300 K": [0.0057, 0.056, 0.55, 3.7], "600 K": [0.0046, 0.046, 0.45, 3.4], "900 K": [0.0041, 0.041, 0.4, 3.6]}}, "fermi_level_below_the_valence_band_top_eV": {"300 K": [-0.11, -0.05, 0.02, 0.16], "600 K": [-0.28, -0.16, -0.03, 0.14], "900 K": [-0.47, -0.29, -0.11, 0.12]}, "conductivity_mass_in_electron_masses": {"300 K": [1.1, 1.1, 1.1, 1.1], "600 K": [1.1, 1.1, 1.1, 1.1], "900 K": [1.1, 1.1, 1.1, 1.1]}, "seebeck_mass_in_electron_masses": {"300 K": [2.3, 2.3, 2.4, 2.5], "600 K": [2.4, 2.4, 2.4, 2.3], "900 K": [2.3, 2.3, 2.3, 2.2]}, "highest_power_factor_over_relaxation_time_1e10_W_per_m_K2_s": {"300 K": 15, "600 K": 39, "900 K": 63}, "doping_at_that_power_factor_per_cm3": {"300 K": 5e+20, "600 K": 7e+20, "900 K": 1e+21}, "seebeck_coefficient_at_that_power_factor_microvolt_per_K": {"300 K": 111, "600 K": 146, "900 K": 158}, "gap_of_these_bands_eV": 3.88}, "structure": {"cell": {"a": 3.091, "c": 5.022}, "sites": [["Al", "1a", 0, 0, 0], ["Si", "1b", "1/3", "2/3", 0.4894], ["C", "1a", 0, 0, 0.6011], ["N", "1b", "1/3", "2/3", 0.1293]], "relaxed_in": "r²SCAN", "starting_structure": "a calculated one from the Materials Project"}, "ground_state": {"method": "r²SCAN", "program": "dft", "energy_above_hull_meV_per_atom": 38, "magnetic_order": "none"}, "notes_on_the_results": {"notes": ["The bands have a gap of 3.88 eV, against a gap of 3.88 eV without spin–orbit coupling.", "Within 0.3 eV of their top, the valence bands have maxima at Γ (one valley, shared by 2 bands).", "The highest power factor is sought among the dopings of 10¹⁷ to 10²¹ per cm³ that give the coefficient the carriers' own sign, and leave the Fermi level within 0.5 eV of the gap. At 900 K it is still rising at one of those limits."]}, "run_times": {"this_property": ["r²SCAN+SOC single point with band energies, 3 runs (4 atoms, 243 k-points): from 10 s (bands at 119 k-points) to 12 s (bands at 178 k-points) on 4 vCPUs, summing to 33 s.", "BoltzTraP2, band interpolation and Boltzmann transport (4 atoms, 10 bands, 384 irreducible k-points): 18 s on 4 vCPUs (AMD EPYC).", "BoltzTraP2, band interpolation and search for valleys (4 atoms, 10 bands, 384 irreducible k-points): 11 s on 4 vCPUs (AMD EPYC).", "Together these used 4.1 vCPU-minutes."]}}